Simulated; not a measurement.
{"formula": "PdGa", "space_group": "P2_13", "property": "Seebeck coefficient against doping and temperature", "of": {"carriers": "electrons"}, "method": {"name": "Boltzmann equation at a constant relaxation time, on r²SCAN's bands with spin–orbit coupling", "program": "The DFT code and BoltzTraP2 26.3.1", "known_error": "In our tests on six undoped semimetals at 300 K, it had the wrong sign in four, and missed the measured coefficients by 9 to 177 μV/K. In later tests with the DFT code on ScAs and WSi₂, whose bands overlap by over 1 eV, it had the right signs, and missed their small coefficients by up to 7 μV/K. Our only test on a doped crystal whose bands overlap by over 0.1 eV in r²SCAN was Cu₃SbSe₄, which is really a semiconductor, and there it missed measured coefficients by up to 340 μV/K."}, "notes": ["Each mass is that of one parabolic band with as many electrons and the same conductivity or Seebeck coefficient. Those are of the electrons alone, and count the undoped crystal's own among them.", "While one sign of carrier conducts, the coefficient depends on how the relaxation time changes with energy, and not on its length. The second set of values has scattering in proportion to the density of states, which in doped crystals missed measurements by more, nearly always falling short, and sometimes had the wrong sign. Among undoped semimetals it had the measured sign in CoSi, NbP, NbAs, TaAs and ScAs, but on r²SCAN's bands not in Fe₂VAl.", "Doping only moves the Fermi level in the static crystal's bands, which is crude at 10²¹ per cm³. Phonon drag and polarons are left out, and whether the crystal can be so doped or so heated isn't calculated."], "caution": "Some of these results are doubtful; see the notes after them.", "values": {"net_doping_per_cm3": [1e+18, 1e+19, 1e+20, 1e+21], "seebeck_coefficient_microvolt_per_K": {"300 K": [8, 8, 8, 6], "600 K": [16, 16, 16, 13], "900 K": [20, 20, 20, 18]}, "seebeck_coefficient_with_scattering_by_density_of_states_microvolt_per_K": {"300 K": [-10, -10, -10, -9], "600 K": [-16, -16, -16, -16], "900 K": [-22, -22, -22, -24]}, "conductivity_over_relaxation_time_1e18_per_ohm_m_s": {"300 K": [430, 430, 430, 410], "600 K": [440, 430, 430, 410], "900 K": [440, 440, 430, 410]}, "undoped_seebeck_coefficient_microvolt_per_K": {"300 K": 8, "600 K": 16, "900 K": 20}, "undoped_seebeck_coefficient_with_scattering_by_density_of_states_microvolt_per_K": {"300 K": -10, "600 K": -16, "900 K": -22}, "undoped_conductivity_over_relaxation_time_1e18_per_ohm_m_s": {"300 K": 430, "600 K": 440, "900 K": 440}, "undoped_carriers_of_each_sign_per_cm3": {"300 K": 2.5e+21, "600 K": 2.5e+21, "900 K": 2.6e+21}, "fermi_level_above_the_conduction_band_bottom_eV": {"300 K": [0.99, 0.99, 1.0, 1.05], "600 K": [1.0, 1.0, 1.0, 1.06], "900 K": [1.01, 1.01, 1.01, 1.07]}, "conductivity_mass_in_electron_masses": {"300 K": [0.4, 0.4, 0.4, 0.4], "600 K": [0.4, 0.4, 0.4, 0.4], "900 K": [0.4, 0.4, 0.4, 0.4]}, "seebeck_mass_in_electron_masses": {"300 K": [0.94, 0.94, 0.93, 0.98], "600 K": [0.94, 0.94, 0.95, 0.95], "900 K": [0.94, 0.94, 0.94, 0.95]}, "overlap_of_these_bands_eV": 1.53}, "structure": {"cell": {"a": 4.905}, "sites": [["Pd", "4a", 0.3581, 0.3581, 0.3581], ["Ga", "4a", 0.6571, 0.6571, 0.6571]], "relaxed_in": "r²SCAN", "starting_structure": "a measured one from the Crystallography Open Database"}, "ground_state": {"method": "r²SCAN", "program": "dft", "energy_above_hull_meV_per_atom": 0, "magnetic_order": "none"}, "notes_on_the_results": {"notes": ["The undoped crystal's own electrons and holes change the coefficient by 10 μV/K or more up to 10²¹ per cm³ at 300 K, up to 10²¹ at 600 K and up to 10²¹ at 900 K, and the second set's often at heavier doping and lower temperature too. Those values, of which some even have their sign reversed, hang on the overlap, and on giving electrons and holes the same relaxation time. HSE06 gives these bands no gap.", "The bands have an overlap of 1.53 eV, against an overlap of 1.59 eV without spin–orbit coupling. A narrow gap or an overlap can change much with the method, and these results with it.", "Within 0.3 eV of their bottom, the conduction bands have minima at R (one valley, shared by 2 bands). Valleys with a barrier of under 15 meV between them count as one.", "BoltzTraP2 interpolated the bands from 705 k-points that symmetry leaves distinct, and misses further points in and around the overlap by about 5 meV.", "If the real crystal has a gap, even HSE06 may leave it too narrow or closed, since the structure was relaxed without one, which can move the bonds that set it.", "The undoped values hang on the overlap, and the coefficient above all on the assumption that electrons and holes have the same relaxation time. At 300, 600 and 900 K the two sets disagree even in its sign, so the bands alone don't settle it.", "No doping that was calculated gives the coefficient the carriers' own sign, so they have no power factor.", "The remaining notes are on the crystal's structure and ground state.", "Learned potentials relaxed some other structures of this formula and put them higher, and DFT didn't calculate them, so one may still be lower."]}, "run_times": {"this_property": ["r²SCAN+SOC single point with band energies, 4 runs (8 atoms, 432 k-points): from 20 s (bands at 35 k-points) to 59 s (bands at 257 k-points) on 16 vCPUs (AMD EPYC), summing to 3.0 min.", "BoltzTraP2, band interpolation and Boltzmann transport (8 atoms, 20 bands, 705 irreducible k-points): 27 s on 4 vCPUs (AMD EPYC).", "BoltzTraP2, band interpolation and search for valleys (8 atoms, 20 bands, 705 irreducible k-points): 21 s on 4 vCPUs (AMD EPYC).", "Together these used 52 vCPU-minutes."]}}